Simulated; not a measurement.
{"material": "amorphous SiO₂/largely crystalline HfO₂ with an oxide layer of 75% Sr and 25% Te", "family": "dipole layers between amorphous silica and largely crystalline hafnia", "design": {"dopant": "Te", "codopant": "Sr", "share": 75}, "added_cations_1e14_per_cm2": {"Sr": 5.44, "Te": 1.81}, "method": "Learned potentials made this structure. NEP89 quenched the two films, and PET-MAD relaxed them, and then, with every mass set to 25 u, melted the middle of the stack at 5000 K, held it at 3200 K for 4.5 ps, cooled it to 1400 K in 9 ps and then to 100 K, and relaxed it. r²SCAN at 500 eV (PAW, Γ point, dipole correction) then relaxed it for up to 12 steps, towards 0.12 eV/Å. Atoms tagged 0 stayed where the potentials put them, and those tagged 2 moved as one body. The undoped stacks' and crystalline oxides' values were calculated beforehand in the DFT code, with the same PAW files. A threshold shift is the vacuum step of a blank, which is the same stack with a layer of HfO₂, less this stack's.", "check_against_measurements": "This method missed its check: for six elements, differences between mean shifts were 0.32 V off, where 0.25 was allowed and predicting no change gives 0.44. That supports a large change's direction, and not its size. The other quantities are unchecked. Measured with Sr alone, in other stacks: the most negative of five caps of unknown dose (Kirsch et al., Applied Physics Letters, 2008), whose shifts were 0.25 to 0.6 V in size (Sivasubramani et al., VLSI Symposium 2007). No measured shift was compared for Te.", "limits": "There is no silicon channel, gate metal or fixed charge, and the layer was put at the interface by hand. The potentials have no explicit long-range electrostatics. PET-MAD's energies favour large dipoles more than r²SCAN's do, so it probably exaggerates differences between layers. The slab's free faces can set its gap. The melt's height is fixed by an assumed volume for each oxide, which the added thickness mostly repeats.", "note": "This is one small glass. Its step scatters from glass to glass by 0.6 to 1.2 V, depending on the layer, so only the mean of many is a prediction. A state's shares are as the DFT code divides it among the atoms, and another division would give other shares.", "zero_of_the_shifts": "The blank only adds HfO₂ to HfO₂, which should shift nothing, yet its vacuum step lies 0.26 ± 0.05 V from that of the stack with no layer, for an unknown cause. So the zero of these shifts is unsure by about that much, and those from the blank were mostly more negative than the measured ones.", "threshold_shift_of_all_cells_V": {"mean": -1.175, "standard_error": 0.09, "cells": 128, "mean_from_the_stack_with_no_layer": -0.911}, "r2SCAN": {"vacuum_step_hafnia_less_silica_eV": -0.176, "slab_gap_eV": 3.619, "highest_filled_state_shares": {"O": 0.95, "Si": 0.0, "Hf": 0.04, "Te": 0.0, "Sr": 0.0}, "lowest_empty_state_shares": {"O": 0.43, "Si": 0.0, "Hf": 0.07, "Te": 0.47, "Sr": 0.02}, "threshold_shift_V": -1.678, "largest_force_left_eV_per_angstrom": 0.116, "dopants": {"Sr": {"effective_coordination_number": 5.35, "oxygen_bond_angstrom": 2.56, "share_of_its_oxygens_on_Si": 0.45, "share_of_its_oxygens_on_Hf": 0.59}, "Te": {"effective_coordination_number": 3.31, "oxygen_bond_angstrom": 1.928, "share_of_its_oxygens_on_Si": 0.0, "share_of_its_oxygens_on_Hf": 0.86}}, "Si_O_Si_bridges": 45, "oxygens_on_one_Si": 7, "O_O_bonds": 0}, "structure_from_the_learned_potentials": {"cell_angstrom": [10.5, 10.5, 29.0], "elements": "O O O O O O O O O O Si O O Si O Si O Si Si Si O O Si O Si Si O O O O O O O O O Si Si Si Si O O O O Si Si Si Si O O O O O O Si O Si Si Si O Si Si O O O Si O O O O O O O Hf O O Hf O O O Hf Hf O Hf O Hf Hf Hf Hf O Hf O O Hf O O O Hf Hf Hf O O O O O O O O O O O O Hf Hf O Hf Hf O O O Hf O O Hf O O O O O Hf O O O O O O Hf O O Hf O O O O Hf Te O Sr Sr O O Sr O O O Sr Sr O O O O Te Sr", "tags": "000000101001100110010111001110000001011111110011010100101011101010111111111211222211112211212122112222211112221211221211111121212122122122112222111111111111111111", "positions_angstrom": [[5.554, 1.892, 6.025], [6.562, 4.452, 5.516], [10.26, 9.547, 7.462], [0.335, 1.472, 8.581], [4.855, 10.169, 7.389], [3.696, 0.195, 5.049], [8.74, 4.723, 11.989], [0.95, 10.071, 5.135], [0.936, 8.648, 12.172], [6.982, 8.707, 7.49], [5.445, 3.518, 6.319], [2.926, 7.7, 12.761], [1.944, 0.667, 11.655], [2.313, 3.588, 5.952], [0.058, 5.784, 7.728], [4.704, 6.476, 9.507], [6.381, 4.202, 15.794], [0.138, 5.9, 6.113], [1.889, 1.726, 8.185], [4.537, 7.558, 12.468], [4.656, 7.613, 8.294], [1.448, 6.975, 10.15], [1.656, 7.006, 11.857], [7.83, 3.826, 9.655], [2.177, 0.62, 5.509], [10.296, 10.442, 8.791], [6.293, 3.551, 11.9], [9.859, 0.12, 11.962], [8.679, 2.252, 11.413], [8.821, 9.131, 5.432], [3.919, 3.954, 5.861], [5.776, 3.847, 7.909], [0.394, 7.495, 5.763], [2.238, 0.575, 7.117], [6.264, 9.827, 5.249], [5.642, 10.137, 11.275], [7.304, 8.705, 5.877], [3.156, 1.534, 10.907], [0.411, 5.912, 9.351], [0.256, 6.276, 12.475], [8.86, 0.174, 9.564], [6.155, 5.807, 9.628], [4.531, 7.231, 10.893], [2.603, 4.596, 10.541], [7.601, 5.665, 5.959], [6.919, 4.729, 8.713], [8.57, 0.672, 11.097], [5.11, 9.13, 12.446], [7.612, 5.646, 7.581], [3.618, 5.244, 9.441], [9.173, 5.46, 5.512], [5.684, 9.338, 15.6], [2.057, 3.175, 7.5], [10.387, 9.056, 5.919], [0.795, 9.72, 9.816], [5.102, 0.3, 5.905], [7.987, 4.114, 15.453], [5.566, 8.991, 8.255], [1.118, 4.477, 9.85], [0.763, 10.014, 11.387], [7.729, 3.614, 11.291], [7.103, 7.134, 5.422], [8.456, 3.095, 14.352], [1.957, 2.213, 5.086], [9.233, 6.274, 11.712], [1.336, 4.87, 5.603], [5.698, 9.545, 9.777], [8.374, 7.423, 12.328], [4.554, 0.887, 11.391], [9.504, 6.241, 10.08], [3.056, 3.133, 11.22], [7.142, 0.138, 11.633], [4.247, 9.669, 17.237], [0.626, 7.201, 15.982], [10.085, 1.582, 18.346], [1.355, 7.243, 22.419], [6.742, 7.208, 18.108], [1.387, 1.879, 20.324], [8.355, 5.877, 23.895], [10.105, 4.578, 23.524], [4.857, 1.994, 22.422], [4.857, 5.874, 23.891], [9.968, 6.004, 19.807], [8.272, 4.753, 19.736], [1.307, 8.984, 16.72], [8.358, 8.515, 18.357], [6.603, 9.827, 23.521], [6.608, 4.581, 23.522], [4.37, 9.809, 19.391], [6.501, 6.028, 19.668], [6.604, 8.354, 22.129], [2.221, 2.18, 14.197], [1.354, 1.992, 22.423], [0.248, 4.597, 18.557], [1.354, 8.683, 23.944], [8.353, 0.625, 23.898], [10.26, 5.543, 16.622], [10.361, 0.239, 19.746], [10.103, 9.828, 23.522], [3.106, 3.104, 22.138], [10.105, 3.104, 22.136], [8.352, 8.684, 23.941], [4.858, 3.434, 23.948], [3.776, 3.672, 15.891], [1.374, 6.919, 20.249], [5.154, 1.1, 16.669], [4.945, 1.712, 20.317], [4.852, 0.625, 23.894], [10.105, 8.354, 22.132], [3.105, 8.355, 22.132], [9.476, 6.795, 18.02], [8.354, 7.242, 22.417], [3.068, 1.011, 19.581], [5.362, 4.673, 18.735], [4.854, 7.243, 22.417], [3.106, 4.578, 23.524], [1.713, 9.814, 20.017], [1.356, 5.873, 23.892], [2.963, 1.442, 9.335], [6.728, 0.795, 19.771], [6.652, 10.017, 18.018], [2.993, 7.963, 17.957], [5.21, 3.136, 17.404], [8.205, 8.96, 16.26], [8.356, 3.435, 23.948], [10.321, 9.302, 18.21], [10.102, 5.825, 21.936], [8.341, 7.254, 20.265], [8.355, 1.992, 22.424], [8.811, 3.862, 16.86], [1.354, 3.432, 23.951], [3.097, 0.576, 21.937], [6.963, 2.279, 18.261], [3.105, 5.827, 21.938], [10.101, 0.576, 21.939], [3.031, 8.279, 19.841], [4.854, 8.682, 23.945], [6.602, 0.576, 21.938], [8.866, 3.078, 18.7], [4.753, 7.057, 20.303], [1.352, 0.624, 23.896], [6.607, 5.826, 21.934], [6.608, 3.105, 22.135], [3.103, 9.83, 23.522], [6.98, 0.076, 16.181], [0.708, 9.914, 15.154], [2.909, 4.621, 19.76], [10.479, 3.346, 13.221], [3.482, 2.686, 18.384], [0.98, 4.225, 15.546], [9.711, 8.295, 14.151], [5.233, 6.582, 13.5], [2.545, 5.468, 11.901], [3.158, 8.987, 15.763], [6.457, 6.95, 15.612], [2.785, 10.137, 13.862], [8.324, 1.916, 20.355], [8.388, 9.939, 19.831], [8.647, 5.677, 15.273], [2.592, 0.226, 17.649], [2.116, 2.727, 15.998], [4.68, 4.187, 13.45]]}, "structure_after_r2SCAN": {"cell_angstrom": [10.5, 10.5, 29.0], "elements": "O O O O O O O O O O Si O O Si O Si O Si Si Si O O Si O Si Si O O O O O O O O O Si Si Si Si O O O O Si Si Si Si O O O O O O Si O Si Si Si O Si Si O O O Si O O O O O O O Hf O O Hf O O O Hf Hf O Hf O Hf Hf Hf Hf O Hf O O Hf O O O Hf Hf Hf O O O O O O O O O O O O Hf Hf O Hf Hf O O O Hf O O Hf O O O O O Hf O O O O O O Hf O O Hf O O O O Hf Te O Sr Sr O O Sr O O O Sr Sr O O O O Te Sr", "tags": "000000101001100110010111001110000001011111110011010100101011101010111111111211222211112211212122112222211112221211221211111121212122122122112222111111111111111111", "positions_angstrom": [[5.554, 1.892, 6.025], [6.562, 4.452, 5.516], [10.26, 9.547, 7.462], [0.335, 1.472, 8.581], [4.855, 10.169, 7.389], [3.696, 0.195, 5.049], [8.841, 4.711, 11.94], [0.95, 10.071, 5.135], [1.034, 8.636, 12.105], [6.982, 8.707, 7.49], [5.445, 3.518, 6.319], [2.978, 7.655, 12.777], [1.893, 0.721, 11.636], [2.313, 3.588, 5.952], [0.058, 5.784, 7.728], [4.71, 6.477, 9.501], [6.793, 4.215, 15.697], [0.138, 5.9, 6.113], [1.889, 1.726, 8.185], [4.584, 7.533, 12.468], [4.656, 7.613, 8.294], [1.494, 6.97, 10.111], [1.721, 7.011, 11.824], [7.869, 3.839, 9.623], [2.177, 0.62, 5.509], [10.296, 10.442, 8.791], [6.411, 3.484, 11.883], [9.836, 0.018, 11.941], [8.78, 2.228, 11.336], [8.821, 9.131, 5.432], [3.919, 3.954, 5.861], [5.776, 3.847, 7.909], [0.394, 7.495, 5.763], [2.238, 0.575, 7.117], [6.264, 9.827, 5.249], [5.651, 10.14, 11.265], [7.304, 8.705, 5.877], [3.137, 1.537, 10.894], [0.415, 5.932, 9.348], [0.323, 6.28, 12.444], [8.855, 0.146, 9.544], [6.157, 5.8, 9.633], [4.534, 7.23, 10.883], [2.61, 4.602, 10.5], [7.601, 5.665, 5.959], [6.919, 4.729, 8.713], [8.588, 0.653, 11.081], [5.15, 9.111, 12.425], [7.612, 5.646, 7.581], [3.624, 5.246, 9.403], [9.173, 5.46, 5.512], [6.132, 9.342, 15.501], [2.057, 3.175, 7.5], [10.387, 9.056, 5.919], [0.817, 9.727, 9.795], [5.102, 0.3, 5.905], [8.399, 4.128, 15.354], [5.566, 8.991, 8.255], [1.105, 4.484, 9.848], [0.77, 10.008, 11.37], [7.841, 3.588, 11.262], [7.103, 7.134, 5.422], [8.878, 3.093, 14.273], [1.957, 2.213, 5.086], [9.275, 6.285, 11.727], [1.336, 4.87, 5.603], [5.708, 9.55, 9.768], [8.434, 7.404, 12.419], [4.512, 0.848, 11.394], [9.529, 6.314, 10.088], [3.046, 3.137, 11.174], [7.132, 0.185, 11.606], [4.654, 9.73, 17.08], [1.046, 7.208, 15.846], [10.546, 1.591, 18.216], [1.852, 7.252, 22.297], [7.229, 7.187, 17.98], [1.854, 1.885, 20.198], [8.851, 5.887, 23.772], [10.602, 4.587, 23.401], [5.354, 2.003, 22.3], [5.354, 5.884, 23.769], [10.459, 6.016, 19.686], [8.765, 4.772, 19.615], [1.724, 8.982, 16.6], [8.821, 8.53, 18.275], [7.1, 9.836, 23.399], [7.104, 4.591, 23.4], [4.834, 9.822, 19.221], [6.992, 6.031, 19.553], [7.1, 8.364, 22.007], [2.702, 2.271, 14.118], [1.851, 2.002, 22.301], [0.715, 4.619, 18.41], [1.85, 8.692, 23.822], [8.849, 0.634, 23.776], [10.674, 5.565, 16.518], [10.839, 0.264, 19.627], [10.599, 9.838, 23.4], [3.602, 3.113, 22.015], [10.602, 3.114, 22.013], [8.848, 8.693, 23.819], [5.355, 3.444, 23.826], [4.163, 3.726, 15.874], [1.87, 6.93, 20.115], [5.618, 1.122, 16.553], [5.439, 1.715, 20.188], [5.348, 0.634, 23.771], [10.602, 8.363, 22.01], [3.601, 8.365, 22.009], [9.964, 6.828, 17.912], [8.851, 7.252, 22.294], [3.541, 1.025, 19.477], [5.852, 4.666, 18.649], [5.35, 7.252, 22.295], [3.603, 4.587, 23.402], [2.197, 9.824, 19.884], [1.852, 5.883, 23.77], [2.97, 1.426, 9.321], [7.22, 0.814, 19.656], [7.162, 10.051, 17.908], [3.418, 7.994, 17.811], [5.675, 3.131, 17.318], [8.628, 8.945, 16.15], [8.852, 3.444, 23.826], [10.771, 9.317, 18.102], [10.599, 5.835, 21.814], [8.83, 7.271, 20.141], [8.852, 2.001, 22.301], [9.226, 3.902, 16.76], [1.851, 3.441, 23.829], [3.594, 0.586, 21.815], [7.438, 2.286, 18.145], [3.602, 5.836, 21.815], [10.597, 0.585, 21.816], [3.516, 8.287, 19.706], [5.351, 8.692, 23.823], [7.099, 0.586, 21.815], [9.338, 3.09, 18.586], [5.239, 7.069, 20.168], [1.848, 0.633, 23.774], [7.103, 5.836, 21.812], [7.104, 3.114, 22.012], [3.6, 9.839, 23.4], [7.439, 0.059, 16.071], [1.049, 9.918, 15.064], [3.435, 4.672, 19.63], [10.837, 3.548, 13.122], [3.951, 2.704, 18.293], [1.418, 4.275, 15.422], [9.997, 8.266, 14.145], [5.337, 6.564, 13.462], [2.563, 5.452, 11.871], [3.557, 9.068, 15.608], [6.806, 6.934, 15.481], [3.019, 10.239, 13.754], [8.817, 1.934, 20.232], [8.864, 9.951, 19.742], [9.054, 5.688, 15.148], [3.02, 0.287, 17.525], [2.516, 2.781, 15.924], [4.846, 4.16, 13.463]]}, "run_times": ["melt and quench of 2 cells with the learned potential PET-MAD, 64 runs (162 atoms): 2,706 to 5,179 s each on 4 vCPUs (AMD EPYC, Intel Xeon).", "r²SCAN relaxation, 128 runs (162 atoms): 121 to 1,333 s each on 16 vCPUs (AMD EPYC, Intel Xeon).", "HSE06 single point, 4 runs (162 atoms): 609 to 1,243 s each on 16 vCPUs (AMD EPYC, Intel Xeon)."]}